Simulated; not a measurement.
{"formula": "SrHo2CuO5", "space_group": "Pnma", "property": "lattice thermal conductivity", "of": {"temperature_K": 300}, "method": {"name": "harmonic phonons by finite displacements in r²SCAN", "program": "Our DFT code for the forces and phonopy 4.13 for the interpolation, with our own scripts for the force constants and sums", "known_error": "In our tests of r²SCAN, 11 of 136 crystals with a measured structure had an imaginary mode, and in 7 crystals whose lowest mode was at 20i to 73i cm⁻¹, VASP's lay within 9 cm⁻¹ of it."}, "notes": ["Its magnetic state has less symmetry than its space group, as has any distortion that comes with it, which can split modes, and where it makes two kinds of one named point, the softer is listed.", "Our tests of these vibrations against measurement had no crystal with a partly filled 4f shell in the core.", "The remaining notes are on the crystal's structure and ground state.", "Ho is calculated as trivalent, with its 4f electrons held in the core, so their moment and levels are left out. Its PAW file is pslibrary's, regenerated with an added f projector that was set by agreement with VASP.", "r²SCAN can choose the wrong magnetic order, or give one to a crystal that really has none."], "caution": "Some of these results are doubtful; see the notes after them.", "values": {"conductivity_W_per_m_K": null}, "structure": {"cell": {"a": 11.938, "b": 5.574, "c": 7.05}, "sites": [["Sr", "4c", 0.0888, 0.25, 0.0789], ["Ho", "4c", 0.2126, 0.25, 0.615], ["Ho", "4c", 0.4264, 0.25, 0.8955], ["Cu", "4c", 0.3377, 0.25, 0.2816], ["O", "4c", 0.4045, 0.25, 0.5746], ["O", "8d", 0.0665, 0.5075, 0.6665], ["O", "8d", 0.2245, 0.0056, 0.351]], "relaxed_in": "r²SCAN", "starting_structure": "a measured one from the Crystallography Open Database"}, "ground_state": {"method": "r²SCAN", "program": "our DFT code", "energy_above_hull_meV_per_atom": 28, "magnetic_order_without_4f_moments": "antiferromagnetic"}, "notes_on_the_results": {"notes": ["No conductivity was calculated, since the Boltzmann equation needs every phonon to be real.", "There are imaginary modes at 4 of the 8 wavevectors that were calculated. The lowest calculated mode is 68i cm⁻¹ at Γ. It has 93% of its kinetic energy on O. O moves furthest. So the crystal would distort at 0 K, unless zero-point motion prevents it. Heat can make such a structure stable, which harmonic phonons can't show.", "The remaining notes are on the crystal's structure and ground state.", "Without a U, the gap in r²SCAN of a compound with moments on an open d shell can be several times too narrow."]}, "run_times": {"this_property": ["Our DFT code, r²SCAN single point, 248 runs (spin-polarised): from 74 s (72 atoms, 32 k-points) to 17 min (144 atoms, 16 k-points) on 16 vCPUs, summing to 28 h.", "Our DFT code, PBEsol+U single point, 3 runs (72 atoms, spin-polarised): from 2.6 min (16 k-points) to 5.4 min (48 k-points) on 16 vCPUs (Intel Xeon), summing to 11 min.", "Our DFT code, PBEsol+U search for the lowest filling of the orbitals (72 atoms, 4 k-points, spin-polarised, light settings): 81 s on 4 vCPUs (Intel Xeon).", "Our DFT code, PBEsol+U relaxation (72 atoms, 16 k-points, spin-polarised, 8 steps): 20 min on 16 vCPUs (Intel Xeon).", "Our DFT code, PBEsol+U single point with band energies, 2 runs (72 atoms, 48 k-points, spin-polarised): 5.4 min (bands at 48 k-points) and 8.1 min (bands at 55 k-points) on 32 vCPUs (Intel Xeon).", "Our DFT code, PBEsol+U single point with band energies (72 atoms, 48 k-points, bands at 46 k-points, spin-polarised): 11 min on 16 vCPUs (Intel Xeon).", "Our DFT code, PBEsol+U DFPT permittivity and Born charges with their ground state (72 atoms, 16 k-points, 128-point k-mesh for the field's response in a reduced basis, spin-polarised): 43 min on 32 vCPUs (Intel Xeon).", "phonopy, phonon spectrum and thermal properties from given force constants (36 atoms): 33 s on 4 vCPUs (Intel Xeon).", "phonopy, phonon density of states from given force constants (36 atoms): 7 s on 4 vCPUs (Intel Xeon).", "Together these used 494 vCPU-hours."]}}